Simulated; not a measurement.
{"formula": "TiOF2", "space_group": "C222_1", "property": "electric field gradients and quadrupole couplings", "method": {"name": "r²SCAN+rVV10", "program": "dft", "known_error": "In our tests on 74 crystals, 83 quadrupole couplings of various elements lay typically 10% from the measured ones, and within 25% four times in five, though small ones can be far off."}, "notes": ["The gradients are for atoms at rest. Vzz is the tensor's principal value of largest size. A coupling is the size of eQVzz/h, for the isotope's tabulated quadrupole moment Q (Stone, IAEA, INDC(NDS)-0833, 2021). A site's number counts its element's sites in the structure's order.", "The remaining notes are on the crystal's structure and ground state.", "In a wide-gap oxide of Ti, V, Nb, Ta, Mo or W, the gap in r²SCAN+rVV10 is typically 0 to 15% below the measured edge of absorption, by our tests."], "caution": "Some of these results are doubtful; see the notes after them.", "structure": {"cell": {"a": 4.913, "b": 8.72, "c": 9.029}, "sites": [["Ti", "8c", 0.2228, 0.1548, 0.3774], ["O", "4a", 0.6933, 0, 0], ["O", "4b", 0, 0.6515, 0.25], ["F", "4b", 0, 0.0202, 0.25], ["F", "4b", 0, 0.2958, 0.25], ["F", "8c", 0.1315, 0.1848, 0.9941]], "relaxed_in": "r²SCAN+rVV10", "starting_structure": "a calculated one from the Materials Project"}, "values": {"sites": {"Ti": {"Vzz_1e21_V_per_m2": -3.94, "asymmetry": 0.51, "Vzz_axis": "at 58° to its shortest bond (to O)", "isotope": "49Ti", "quadrupole_coupling_size_MHz": 23.5, "highest_NQR_line_MHz": 4.91}, "O1": {"Vzz_1e21_V_per_m2": 1.11, "asymmetry": 0.38, "isotope": "17O", "quadrupole_coupling_size_MHz": 0.687, "highest_NQR_line_MHz": 0.2}, "O2": {"Vzz_1e21_V_per_m2": 1.87, "asymmetry": 0.11, "isotope": "17O", "quadrupole_coupling_size_MHz": 1.16, "highest_NQR_line_MHz": 0.346}, "F1": {"Vzz_1e21_V_per_m2": 5.27, "asymmetry": 0.86}, "F2": {"Vzz_1e21_V_per_m2": -5.81, "asymmetry": 0.75}, "F3": {"Vzz_1e21_V_per_m2": 7.8, "asymmetry": 0.45}}}, "ground_state": {"method": "r²SCAN+rVV10", "program": "dft", "energy_above_hull_meV_per_atom": 16, "magnetic_order": "none"}, "notes_on_the_results": {"notes": ["Where the asymmetry is near 1, Vzz's sign and axis say little.", "The remaining notes are on the crystal's structure and ground state.", "The crystal's relaxation began in space group P2_1 with 16 atoms in the primitive cell, and ended within 0.03 Å of the higher symmetry of space group C222_1.", "The crystal's strongest bonds, judged by their lengths, formed layers before its relaxation, and now form a three-dimensional network.", "The crystal lies 16 meV per atom above another structure of this formula, one from our own calculations in space group P3_121."]}, "run_times": {"this_property": ["r²SCAN+rVV10 single point with electric field gradients (16 atoms, 216 k-points): 15 s on 16 vCPUs (AMD EPYC)."]}}